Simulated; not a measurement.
{"formula": "Cs3CdI5", "space_group": "Pnma", "property": "Bader charges", "method": {"name": "r²SCAN+rVV10, with Bader's analysis of the density", "program": "our DFT code", "known_error": "In our tests on over 100 crystals, our DFT code's and VASP's mean charges of an element differed by 0.01 e in the median, and by about 0.3 e at most, in perchlorates, where our DFT code's match a calculation with all the electrons."}, "notes": ["Sites are numbered by element in the order of the structure's list, and are given only where an element's atoms differ by 0.05 e or more.", "A Bader charge is not an oxidation state: in a salt it's usually smaller, and in an alloy it also counts how the atoms share the space.", "Our own script averages the atoms' charges, and gives any maximum of the density on a bond between two like atoms of a non-metal or metalloid to those atoms.", "The values leave out spin–orbit coupling.", "The remaining notes are on the crystal's structure and ground state.", "The gap of a halide in r²SCAN+rVV10 is typically 25 to 35% too narrow, by our tests.", "With spin–orbit coupling a gap in r²SCAN+rVV10 is usually too narrow, so it needn't be nearer the real one than the gap without."], "caution": "The crystal's structure or ground state is in some doubt; see the notes after the results.", "structure": {"cell": {"a": 9.924, "b": 11.838, "c": 14.641}, "sites": [["Cs", "4c", 0.0735, 0.25, 0.0513], ["Cs", "8d", 0.074, 0.0135, 0.3283], ["Cd", "4c", 0.1897, 0.25, 0.6068], ["I", "4c", 0.1294, 0.25, 0.7925], ["I", "4c", 0.3156, 0.25, 0.2647], ["I", "4c", 0.4524, 0.25, 0.9963], ["I", "8d", 0.1885, 0.5473, 0.0609]], "relaxed_in": "r²SCAN+rVV10", "starting_structure": "a calculated one from the Materials Project"}, "values": {"mean_charges_e": {"Cs": 0.83, "Cd": 0.79, "I": -0.65}, "charges_of_unlike_sites_e": {"I1": -0.62, "I2": -0.81, "I3": -0.62, "I4": -0.61}, "mean_basin_volumes_Å3": {"Cs": 41.0, "Cd": 21.6, "I": 56.0}}, "ground_state": {"method": "r²SCAN+rVV10", "program": "our DFT code", "energy_above_hull_meV_per_atom": 0, "magnetic_order": "none"}, "notes_on_the_results": {"notes": ["The remaining notes are on the crystal's structure and ground state.", "The ground state's band edges weren't searched for again with spin–orbit coupling, so its gap with that may be too wide."]}, "run_times": {"this_property": ["Our DFT code, r²SCAN+rVV10 single point with Bader charges (36 atoms, 24 k-points): 66 s on 16 vCPUs (AMD EPYC)."]}}